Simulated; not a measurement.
{"formula": "C14H14MoO6", "space_group": "P-1", "property": "orbital make-up of the electronic states", "method": {"name": "r²SCAN+rVV10, with Löwdin's projections of the states", "program": "our DFT code", "known_error": "In our tests on 61 crystals, our DFT code and VASP agreed within 0.05 eV on a centre and 1 point on a share nine times in ten, but another choice of orbitals often changes a share by 10 to 60% of itself, and typically moves a centre by 0.1 eV, or by 0.3 for an early metal's d and 0.7 for a metal's p."}, "notes": ["Our DFT code projects the states on free atoms' orbitals, made orthogonal by Löwdin's method, and our own script averages over energy, so counts and shares are approximate.", "A shell's centre is the mean energy of the middle 80% of its filled states, over all its element's atoms, and its marks are the means around their 10% and 90% points. Its count includes its share of the bonds, so a formally empty shell has one too.", "What a shell has below the lowest energy that is counted, as in the 2s bands of N, O and F, is left out, so its count can be short.", "Energies are from the valence-band top, and states are counted down to −12 eV. A shell may have gaps between its marks, so its centre is a mean and needn't be a level. Weight in a distant band can pull a mark far out, and the centre too.", "The shares of the highest filled and the lowest empty state are means over any states that are degenerate with them. Those within 0.3 eV can differ, since a flatter band nearby can outweigh that state.", "The rest of the states lies in shells that aren't named, such as most elements' outer s, or in no orbital, as between the atoms. Most metals' empty p shells aren't projected on, so their neighbours' counts and shares take in part of that weight.", "The remaining notes are on the crystal's structure and ground state.", "In a crystal of molecules, the gap in r²SCAN+rVV10 was typically 35 to 45% narrower than by G₀W₀ in our tests."], "structure": {"cell": {"a": 7.227, "b": 9.645, "c": 10.385, "alpha": 84.69, "beta": 77.59, "gamma": 74.7}, "sites": [["Mo", "2i", 0.1742, 0.286, 0.2316], ["H", "2i", -0.0165, 0.0765, 0.3822], ["H", "2i", 0.0919, 0.8547, 0.8403], ["H", "2i", 0.0761, 0.3058, 0.7519], ["H", "2i", 0.1061, 0.1185, 0.7342], ["H", "2i", 0.1315, 0.7607, 0.2494], ["H", "2i", 0.2392, 0.0233, 0.4034], ["H", "2i", 0.2638, 0.556, 0.0818], ["H", "2i", 0.3065, 0.517, 0.336], ["H", "2i", 0.3473, 0.0049, 0.155], ["H", "2i", 0.3469, 0.7795, 0.3774], ["H", "2i", 0.4002, 0.8836, 0.8641], ["H", "2i", 0.44, 0.3087, 0.9609], ["H", "2i", 0.4452, 0.1468, 0.6513], ["H", "2i", 0.4181, 0.3254, 0.6996], ["C", "2i", 0.0092, 0.2156, 0.7799], ["C", "2i", 0.012, 0.3226, 0.4051], ["C", "2i", 0.0633, 0.5955, 0.8199], ["C", "2i", 0.0633, 0.1327, 0.1219], ["C", "2i", 0.1236, 0.1419, 0.9779], ["C", "2i", 0.1363, 0.0685, 0.3392], ["C", "2i", 0.1987, 0.0577, 0.2012], ["C", "2i", 0.3408, 0.459, 0.1273], ["C", "2i", 0.3624, 0.4392, 0.2601], ["C", "2i", 0.4361, 0.3281, 0.0622], ["C", "2i", 0.473, 0.2944, 0.2778], ["C", "2i", 0.4677, 0.7755, 0.6006], ["C", "2i", 0.4813, 0.7735, 0.8457], ["C", "2i", 0.4959, 0.2447, 0.6274], ["O", "2i", 0.0328, 0.8038, 0.0787], ["O", "2i", 0.0819, 0.6546, 0.4897], ["O", "2i", 0.2013, 0.5203, 0.8518], ["O", "2i", 0.2905, 0.1073, 0.9147], ["O", "2i", 0.3575, 0.8947, 0.5951], ["O", "2i", 0.4512, 0.3077, 0.5031]], "relaxed_in": "r²SCAN+rVV10", "starting_structure": "a measured one from the Crystallography Open Database"}, "values": {"filled_shells": {"Mo 4d": {"electrons_per_atom": 4.9, "centre_eV": -2.18, "lower_mark_eV": -6.9, "upper_mark_eV": 0.0}, "H 1s": {"electrons_per_atom": 0.7, "centre_eV": -6.22, "lower_mark_eV": -9.8, "upper_mark_eV": -3.4}, "C 2p": {"electrons_per_atom": 2.6, "centre_eV": -5.55, "lower_mark_eV": -9.1, "upper_mark_eV": -2.1}, "O 2p": {"electrons_per_atom": 4.4, "centre_eV": -5.0, "lower_mark_eV": -8.4, "upper_mark_eV": -1.8}}, "shares_within_0.3_eV_of_the_valence_band_top_percent": {"Mo 4d": 56, "C 2p": 21, "O 2p": 18, "H 1s": 2, "the rest": 3}, "shares_within_0.3_eV_of_the_conduction_band_bottom_percent": {"C 2p": 55, "O 2p": 21, "Mo 4d": 19, "H 1s": 1, "the rest": 5}, "shares_of_the_highest_filled_state_percent": {"Mo 4d": 56, "C 2p": 20, "O 2p": 19, "H 1s": 2, "the rest": 3}, "shares_of_the_lowest_empty_state_percent": {"C 2p": 54, "O 2p": 21, "Mo 4d": 19, "H 1s": 1, "the rest": 5}}, "ground_state": {"method": "r²SCAN+rVV10", "program": "our DFT code", "energy_above_hull_meV_per_atom": 267, "magnetic_order": "none"}, "notes_on_the_results": {"notes": ["The remaining notes are on the crystal's structure and ground state.", "Its volume ends 5% smaller than in the measured structure from which it began. The calculation leaves out thermal and zero-point expansion."]}, "run_times": {"this_property": ["Our DFT code, r²SCAN+rVV10 single point with density of states (70 atoms, 36 k-points, 288-point k-mesh for the density of states): 6.2 min on 16 vCPUs (Intel Xeon)."]}}